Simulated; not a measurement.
{"formula": "MoFe2P12", "space_group": "Pbcn", "property": "point defect", "of": {"defect": "Ge on P's site", "site": ["P", "8d", 0.1686, 0.016, 0.8044]}, "method": {"name": "HSE06 supercell at one k-point, with the atoms held where r²SCAN left them after a search in PBEsol, and corrected for its size", "program": "VASP 6.6.1, with our DFT code for the band gap and the permittivities, and pydefect 0.10.1 for the correction"}, "notes": ["Only the nearest neighbours are listed, so longer bonds may be left out.", "HSE06 may make the gap of a non-magnetic compound of Fe far too wide, as it does pyrite's by over 1 eV, so levels may lie nearer one edge or both than is given.", "The remaining notes are on the crystal's structure and ground state.", "r²SCAN puts the magnetic metals Cr, Fe and Co too low in energy beside many of their compounds, so one that has been made can seem unstable, most of all where that element is among its competing phases."], "caution": "The crystal's structure or ground state is in some doubt; see the notes after the results.", "structure": {"cell": {"a": 13.734, "b": 5.676, "c": 11.102}, "sites": [["Mo", "4c", 0, 0.1001, 0.25], ["Fe", "8d", 0.1505, 0.3961, 0.5417], ["P", "8d", 0.0081, 0.2461, 0.6012], ["P", "8d", 0.0872, 0.4381, 0.3559], ["P", "8d", 0.0917, 0.235, 0.0609], ["P", "8d", 0.1686, 0.016, 0.8044], ["P", "8d", 0.1893, 0.3807, 0.7295], ["P", "8d", 0.2025, 0.0315, 0.5002]], "relaxed_in": "r²SCAN", "starting_structure": "a measured one from the Crystallography Open Database"}, "values": {"host_band_gap_eV": 0.64, "stable_charges": [0, -1], "transition_levels": [{"charges": "0/-1", "above_valence_band_eV": 0.24, "below_conduction_band_eV": 0.4}]}, "ground_state": {"method": "r²SCAN", "program": "our DFT code", "energy_above_hull_meV_per_atom": 3, "magnetic_order": "none"}, "notes_on_the_results": {"notes": ["Charges from +1 to −1 were calculated, in a supercell of 120 atoms whose images lie 11.4 Å apart. There, at one mean-value k-point, away from Γ, VASP relaxed ten defect structures with PBEsol, and then, with r²SCAN, the best at each charge that the defect held. A relaxation stops, often at its first step in the second functional, once it is predicted to gain under 4 meV more in the first or 8 meV in the second, and that gain is counted. One that runs out of steps may have up to 50 meV left. The size correction (after Kumagai and Oba) uses a static permittivity of 23 to 24 by axis, from our DFT code's perturbation theory with r²SCAN. That functional gives this crystal a direct gap of only 0.53 eV, so the permittivity is a rough one, from a coarse k-mesh that avoids the points of high symmetry. Of three sites it is on the one that is lowest at a charge of −1, by 0.28 and 0.54 eV in PBEsol. Its other charges were started only there, and on another site its levels may differ. Of the six sites that P has, only three were calculated.", "VASP then ran HSE06 on two of the defect's structures and on the perfect cell, with the atoms held. Those are the states that were stable in r²SCAN or might become so, and the hybrid hasn't tested any other charge. The valence-band top is the perfect cell's highest level, moved by r²SCAN's step from its k-point to the true top, and the gap of 0.6 eV is HSE06's by our DFT code.", "As the Fermi level rises through the gap, the defect's charge goes from 0 to −1. (0/−1) lies 0.24 eV above the valence-band top and 0.40 eV below the conduction-band bottom. No positive state was found to be stable in the gap.", "Counting from the valence-band top, the study from r²SCAN's energies, in the same gap, has (0/−1) shallow, about 0.045 eV from the valence-band top by a hydrogen-like model.", "At a charge of −1, it has 3 P at 2.30 to 2.33 Å and 1 Mo at 2.55 Å, where P had 3 P at 2.25 Å and 1 Mo at 2.48 Å. At a charge of 0, with one unpaired electron and 59% of the atoms' spin on one Mo, it has 3 P at 2.31 Å and 1 Mo at 2.55 Å, where P had 3 P at 2.25 Å and 1 Mo at 2.48 Å.", "The remaining notes are on the crystal's structure and ground state.", "In r²SCAN, a gap as narrow as this crystal's is often half the real one, or less."], "on_the_method": {"known_error": "Only two deep acceptors' levels were checked, which were 0.06 and 0.13 eV deeper than measured."}}, "run_times": {"this_property": ["Our DFT code, r²SCAN single point (60 atoms, 12 k-points): 29 s on 4 vCPUs (AMD EPYC).", "Our DFT code, HSE06 single point with band energies (60 atoms, 8 k-points, bands at 2 k-points): 6.2 min on 32 vCPUs (AMD EPYC).", "Our DFT code, r²SCAN single point with band energies (60 atoms, 45 k-points, bands at 4 k-points): 18 s on 16 vCPUs (AMD EPYC).", "Our DFT code, r²SCAN DFPT permittivity and Born charges with their ground state (60 atoms, 12 k-points): 30 min on 16 vCPUs (AMD EPYC).", "Our DFT code, r²SCAN DFPT Γ-point phonons with their ground state (60 atoms, 12 k-points): 11 h on 16 vCPUs (AMD EPYC).", "pydefect, finite-size charge corrections, 10 runs: 2 to 4 s each on 4 vCPUs (AMD EPYC), summing to 28 s.", "Its runs, timed or not, include those on the perfect crystal, and the semilocal search for the defect's structures."]}}